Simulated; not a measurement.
{"series": "Capture at the levels of Sc_Hf in polar orthorhombic HfO₂", "what_changes": "the charge", "about": "These values are gathered from the members' own records, and the series may have further members that aren't given here. A pair of members is compared in the methods that have both. The methods disagree on it if two put it in opposite orders, each by more than any stated margin, and it's otherwise too close to tell if one is within that margin. Signs are counted likewise. A percentage is null where the mean size is within the margin. Agreement between methods doesn't show that they're right.", "quantities": [{"quantity": "the level above the valence band, in eV", "methods_and_checks": ["DFT, in supercells of 120 to 224 sites, with the screened hybrid HSE06, r²SCAN with 1/ε∞ of exact exchange (DD-r²SCAN), the middle-range hybrid HISS and plain r²SCAN. Each has its own band edges and its own curves, along the line between the two charges' minima. A small v is a vacancy. HSE06's levels passed their lab check, missing 55 measured ones, mostly in Si, Ge and GaN, by 0.13 eV on average (10% of the gap), while HISS's and r²SCAN's failed it. HSE06's differences within a host missed by 0.14 eV, nearly their own mean size, its only three in oxides were about 0.4 eV too shallow, and no gate oxide or silicon nitride was checked."], "members": [{"member": "(+1/0)", "note": "Its own record has further notes. It's outside the gap in r²SCAN. The search for starts, in HSE06 or r²SCAN, met a state well under its own lowest Sc_Hf(+1), at this charge or another, in which the host had rearranged further or another defect had formed. That state wasn't taken as a start. The search for starts, in HSE06 or r²SCAN, met a state well under its own lowest Sc_Hf(0), at this charge or another, in which the host had rearranged further or another defect had formed. That state wasn't taken as a start.", "HSE06": 0.52, "DD-r²SCAN": 0.96, "HISS": 1.04, "r²SCAN": -0.1}, {"member": "(0/-1)", "note": "Its own record has further notes. The search for starts, in HSE06 or r²SCAN, met a state well under its own lowest Sc_Hf(0), at this charge or another, in which the host had rearranged further or another defect had formed. That state wasn't taken as a start.", "HSE06": 0.72, "DD-r²SCAN": 1.17, "HISS": 1.26, "r²SCAN": 0.09}], "agreement": {"margin": 0.03, "all methods": {"on_each_pair's_order": {"disagree": 0}}, "DD-r²SCAN against HSE06": {"on_each_member's_sign": {"agree": 2, "disagree": 0}, "on_each_pair's_order": {"disagree": 0}, "mean_difference": 0.445, "mean_absolute_difference_as_percent_of_the_mean_size": 71.8, "mean_absolute_difference_in_changes_between_members_as_percent_of_their_mean_size": 5.0}, "HISS against HSE06": {"on_each_member's_sign": {"agree": 2, "disagree": 0}, "on_each_pair's_order": {"disagree": 0}, "mean_difference": 0.53, "mean_absolute_difference_as_percent_of_the_mean_size": 85.5, "mean_absolute_difference_in_changes_between_members_as_percent_of_their_mean_size": 10.0}, "r²SCAN against HSE06": {"on_each_pair's_order": {"disagree": 0}, "mean_difference": -0.625, "mean_absolute_difference_as_percent_of_the_mean_size": 100.8, "mean_absolute_difference_in_changes_between_members_as_percent_of_their_mean_size": 5.0}}}, {"quantity": "the mean of the two charges' relaxation energies, in eV", "methods_and_checks": ["DFT, in supercells of 120 to 224 sites, with the screened hybrid HSE06, r²SCAN with 1/ε∞ of exact exchange (DD-r²SCAN), the middle-range hybrid HISS and plain r²SCAN. Each has its own band edges and its own curves, along the line between the two charges' minima. A small v is a vacancy. These missed their lab check: 20 in HSE06, mostly in GaN, were too large by 0.17 eV on average (53% of their mean), as an offset and not a factor, though changes within a host were good to 28%."], "members": [{"member": "(+1/0)", "note": "Its own record has further notes. HSE06's, DD-r²SCAN's and r²SCAN's rest on an extended curve.", "HSE06": 1.14, "DD-r²SCAN": 1.27, "HISS": 1.39, "r²SCAN": 0.7}, {"member": "(0/-1)", "note": "Its own record has further notes. HSE06's, DD-r²SCAN's and r²SCAN's rest on an extended curve.", "HSE06": 1.17, "DD-r²SCAN": 1.29, "HISS": 1.4}]}, {"quantity": "the classical barrier to capturing a hole, in eV, where the level is in the gap and the curves give one under 2.5", "methods_and_checks": ["DFT, in supercells of 120 to 224 sites, with the screened hybrid HSE06, r²SCAN with 1/ε∞ of exact exchange (DD-r²SCAN), the middle-range hybrid HISS and plain r²SCAN. Each has its own band edges and its own curves, along the line between the two charges' minima. A small v is a vacancy. These missed their lab check: half of 16 in HSE06 were 0.12 to 2.3 eV where the measured activation energy is under 0.09, so a high one doesn't show that the real capture is slow."], "members": [{"member": "(+1/0)", "note": "Its own record has further notes. HSE06's and DD-r²SCAN's rest on an extended curve.", "HSE06": 0.08, "DD-r²SCAN": 0.01, "HISS": 0.02}, {"member": "(0/-1)", "note": "Its own record has further notes. HSE06's, DD-r²SCAN's and r²SCAN's rest on an extended curve.", "HSE06": 0.03, "DD-r²SCAN": 0.0, "HISS": 0.0}]}]}